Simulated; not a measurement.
{"formula": "Ca8As3PI4", "space_group": "R-3m", "property": "Bader charges", "method": {"name": "r²SCAN+rVV10, with Bader's analysis of the density", "program": "our DFT code", "known_error": "In our tests on over 100 crystals, our DFT code's and VASP's mean charges of an element differed by 0.01 e in the median, and by about 0.3 e at most, in perchlorates, where our DFT code's match a calculation with all the electrons."}, "notes": ["A Bader charge is not an oxidation state: in a salt it's usually smaller, and in an alloy it also counts how the atoms share the space.", "Our own script averages the atoms' charges, and gives any maximum of the density on a bond between two like atoms of a non-metal or metalloid to those atoms.", "The values leave out spin–orbit coupling.", "The remaining notes are on the crystal's structure and ground state.", "The gap in r²SCAN+rVV10 is typically 20 to 30% too narrow, by our tests."], "values": {"mean_charges_e": {"Ca": 1.45, "As": -2.03, "P": -2.06, "I": -0.86}, "mean_basin_volumes_Å3": {"Ca": 14.9, "As": 42.6, "P": 40.7, "I": 48.5}}, "structure": {"cell": {"a": 8.681, "c": 22.151}, "sites": [["Ca", "6c", 0, 0, 0.2317], ["Ca", "18h", 0.1648, 0.8352, 0.5645], ["As", "9d", 0.5, 0, 0.5], ["P", "3b", 0, 0, 0.5], ["I", "3a", 0, 0, 0], ["I", "9e", 0.5, 0, 0]], "relaxed_in": "r²SCAN+rVV10", "starting_structure": "a calculated one from the Alexandria database"}, "ground_state": {"method": "r²SCAN+rVV10", "program": "our DFT code", "energy_above_hull_meV_per_atom": 1, "magnetic_order": "none"}, "run_times": {"this_property": ["Our DFT code, r²SCAN+rVV10 single point with Bader charges (16 atoms, 108 k-points): 20 s on 16 vCPUs (Intel Xeon)."]}}